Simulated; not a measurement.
{"formula": "C34H20", "space_group": "C2", "property": "orbital make-up of the electronic states", "method": {"name": "r²SCAN+rVV10, with Löwdin's projections of the states", "program": "our DFT code", "known_error": "In our tests on 61 crystals, our DFT code and VASP agreed within 0.05 eV on a centre and 1 point on a share nine times in ten, but another choice of orbitals often changes a share by 10 to 60% of itself, and typically moves a centre by 0.1 eV, or by 0.3 for an early metal's d and 0.7 for a metal's p."}, "notes": ["Our DFT code projects the states on free atoms' orbitals, made orthogonal by Löwdin's method, and our own script averages over energy, so counts and shares are approximate.", "A shell's centre is the mean energy of the middle 80% of its filled states, over all its element's atoms, and its marks are the means around their 10% and 90% points. Its count includes its share of the bonds, so a formally empty shell has one too.", "Energies are from the valence-band top, and states are counted down to −12 eV, or −17 for C 2p. A shell may have gaps between its marks, so its centre is a mean and needn't be a level. Weight in a distant band can pull a mark far out, and the centre too.", "The shares of the highest filled and the lowest empty state are means over any states that are degenerate with them. Those within 0.3 eV can differ, since a flatter band nearby can outweigh that state.", "The rest of the states lies in shells that aren't named, such as most elements' outer s, or in no orbital, as between the atoms.", "The remaining notes are on the crystal's structure and ground state.", "In a crystal of molecules, the gap in r²SCAN+rVV10 was typically 35 to 45% narrower than by G₀W₀ in our tests."], "values": {"filled_shells": {"C 2p": {"electrons_per_atom": 3.1, "centre_eV": -5.42, "lower_mark_eV": -11.9, "upper_mark_eV": -1.5}, "H 1s": {"electrons_per_atom": 0.7, "centre_eV": -6.64, "lower_mark_eV": -10.1, "upper_mark_eV": -3.7}}, "shares_within_0.3_eV_of_the_valence_band_top_percent": {"C 2p": 99, "the rest": 1}, "shares_within_0.3_eV_of_the_conduction_band_bottom_percent": {"C 2p": 95, "the rest": 4}, "shares_of_the_highest_filled_state_percent": {"C 2p": 99, "the rest": 1}, "shares_of_the_lowest_empty_state_percent": {"C 2p": 95, "the rest": 4}}, "structure": {"cell": {"a": 16.265, "b": 8.418, "c": 10.895, "beta": 128.51}, "sites": [["C", "4c", 0.0161, 0, 0.0748], ["C", "4c", 0.0399, 0.5406, 0.7266], ["C", "4c", 0.0463, 0.0996, 0.7802], ["C", "4c", 0.051, 0.5316, 0.3887], ["C", "4c", 0.0587, 0.9949, 0.8909], ["C", "4c", 0.1201, 0.1077, 0.7556], ["C", "4c", 0.1281, 0.0103, 0.2143], ["C", "4c", 0.1439, 0.8898, 0.9682], ["C", "4c", 0.1363, 0.5358, 0.1727], ["C", "4c", 0.1587, 0.524, 0.5218], ["C", "4c", 0.1694, 0.9051, 0.3397], ["C", "4c", 0.1944, 0.1259, 0.2257], ["C", "4c", 0.2084, 0.0079, 0.8399], ["C", "4c", 0.2008, 0.6342, 0.6443], ["C", "4c", 0.2172, 0.8954, 0.9428], ["C", "4c", 0.2099, 0.5225, 0.1719], ["C", "4c", 0.2252, 0.4097, 0.5313], ["H", "4c", 0.0202, 0.1801, 0.2832], ["H", "4c", 0.0728, 0.5457, 0.1773], ["H", "4c", 0.1207, 0.5479, 0.8267], ["H", "4c", 0.1116, 0.1942, 0.6745], ["H", "4c", 0.1186, 0.8172, 0.3344], ["H", "4c", 0.153, 0.8041, 0.05], ["H", "4c", 0.1506, 0.7257, 0.6356], ["H", "4c", 0.1622, 0.2116, 0.1321], ["H", "4c", 0.1942, 0.3257, 0.4364], ["H", "4c", 0.2165, 0.3146, -0.0053]], "relaxed_in": "r²SCAN+rVV10", "starting_structure": "a measured one from the Crystallography Open Database"}, "ground_state": {"method": "r²SCAN+rVV10", "program": "our DFT code", "energy_above_hull_meV_per_atom": 336, "magnetic_order": "none"}, "notes_on_the_results": {"notes": ["The remaining notes are on the crystal's structure and ground state.", "Its volume ends 8% smaller than in the measured structure from which it began. The calculation leaves out thermal and zero-point expansion."]}, "run_times": {"this_property": ["Our DFT code, r²SCAN+rVV10 single point with density of states (54 atoms, 4×4×4 k-mesh, 8×8×8 k-mesh for the density of states): 2.9 min on 16 vCPUs (AMD EPYC)."]}}